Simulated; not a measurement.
{"formula": "YZrN2", "space_group": "R-3m", "property": "Raman spectrum", "method": {"name": "harmonic modes at Γ, from force constants by perturbation theory in r²SCAN", "program": "The DFT code, with our own scripts for the modes and their symmetries", "known_error": "In our tests on 8 metals, half of 23 measured Raman lines were met within 2.1%, but three were 13 to 15% off."}, "notes": ["Only a few kinds of bond are examined in naming a mode's motion, so it may also stretch others.", "The lines' areas aren't calculated.", "The k-points can move a metal's low modes far: in our tests a denser mesh raised one by half in one metal, and made a large imaginary one real in another."], "caution": "Some of these results are doubtful; see the notes after them.", "structure": {"cell": {"a": 3.326, "c": 16.473}, "sites": [["Y", "3a", 0, 0, 0], ["Zr", "3b", 0, 0, 0.5], ["N", "6c", 0, 0, 0.2436]], "relaxed_in": "r²SCAN", "starting_structure": "a calculated one from the Alexandria database"}, "values": {"lines_allowed_by_symmetry": 2, "strongest_line_cm-1": null, "strongest_line_percent_of_area": null, "strongest_line_efficiency_1e-9_per_cm_per_sr": null, "total_efficiency_1e-9_per_cm_per_sr": null, "lines": [{"frequency_cm-1": 460, "symmetry": "Eg", "kinetic_energy_and_motion": "N 100%; stretches Zr–N and Y–N"}, {"frequency_cm-1": 544, "symmetry": "A1g", "kinetic_energy_and_motion": "N 100%; stretches Y–N and Zr–N"}], "optical_modes_by_where_symmetry_allows_them": {"Raman": "A1g + Eg", "infrared": "2A2u + 2Eu"}}, "ground_state": {"method": "r²SCAN", "program": "dft", "energy_above_hull_meV_per_atom": 0, "magnetic_order": "none"}, "notes_on_the_results": {"notes": ["In r²SCAN the crystal has no gap, so any laser would be in resonance.", "A separate calculation of its harmonic spectrum, by frozen waves, found no imaginary mode at its own wavevectors."]}, "run_times": {"this_property": ["r²SCAN DFPT Γ-point phonons with their ground state (4 atoms, 4,000 k-points): 6.6 min on 4 vCPUs (AMD EPYC 9R45)."]}}